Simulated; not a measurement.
{"formula": "Y2Fe3Ir2B4", "space_group": "Fmmm", "property": "orbital make-up of the electronic states", "method": {"name": "r²SCAN, with Löwdin's projections of the states", "program": "our DFT code", "known_error": "In our tests on 61 crystals, our DFT code and VASP agreed within 0.05 eV on a centre and 1 point on a share nine times in ten, but another choice of orbitals often changes a share by 10 to 60% of itself, and typically moves a centre by 0.1 eV, or by 0.3 for an early metal's d and 0.7 for a metal's p."}, "notes": ["Our DFT code projects the states on free atoms' orbitals, made orthogonal by Löwdin's method, and our own script averages over energy, so counts and shares are approximate.", "A shell's centre is the mean energy of the middle 80% of its filled states, over all its element's atoms, and its marks are the means around their 10% and 90% points. Its count includes its share of the bonds, so a formally empty shell has one too.", "Energies are from the Fermi level, and states are counted down to −12 eV, or −17 for Y 4d and B 2p. A shell may have gaps between its marks, so its centre is a mean and needn't be a level. Weight in a distant band can pull a mark far out, and the centre too.", "Densities of states are of both spins, and are converged to about 5%, except beside narrow peaks and in dips. Those at the Fermi level are averaged over about 0.1 eV, so beside a steep edge they take in its tail.", "The rest of the states lies in shells that aren't named, such as most elements' outer s, or in no orbital, as between the atoms. Most metals' empty p shells aren't projected on, so their neighbours' counts and shares take in part of that weight.", "The d shell of Y is wide enough to take in part of the neighbours' states, so its weight in the filled states and at the Fermi level can be too high.", "These states are calculated without spin–orbit coupling, which would split Ir 5d.", "The remaining notes are on the crystal's structure and ground state.", "r²SCAN puts the magnetic metals Cr, Fe and Co too low in energy beside many of their compounds, so one that has been made can seem unstable, most of all where that element is among its competing phases.", "r²SCAN can give a metal moments that are too large, or that the real one lacks, and can choose the wrong order."], "structure": {"cell": {"a": 5.378, "b": 9.117, "c": 11.092}, "sites": [["Y", "8i", 0, 0, 0.3535], ["Fe", "4a", 0, 0, 0], ["Fe", "8f", 0.25, 0.25, 0.25], ["Ir", "8e", 0.25, 0.25, 0], ["B", "16m", 0, 0.1592, 0.1398]], "relaxed_in": "r²SCAN", "starting_structure": "a calculated one from the Open Quantum Materials Database"}, "values": {"filled_shells": {"Y 4d": {"electrons_per_atom": 2.0, "centre_eV": -3.11, "lower_mark_eV": -7.5, "upper_mark_eV": -0.6}, "Fe 3d": {"electrons_per_atom": 6.9, "centre_eV": -2.15, "lower_mark_eV": -4.7, "upper_mark_eV": -0.5}, "Ir 5d": {"electrons_per_atom": 7.8, "centre_eV": -3.67, "lower_mark_eV": -6.8, "upper_mark_eV": -1.1}, "B 2p": {"electrons_per_atom": 2.6, "centre_eV": -3.74, "lower_mark_eV": -6.5, "upper_mark_eV": -1.3}}, "states_at_the_fermi_level_per_eV_per_atom": 0.15, "mean_states_per_eV_per_atom_in_ranges_from_the_fermi_level": {"−1.5 to 0 eV": 0.81, "−0.3 to 0 eV": 0.43, "0 to 0.3 eV": 0.12, "0 to 1.5 eV": 0.44}, "shares_at_the_fermi_level_percent": {"Fe 3d": 54, "Y 4d": 17, "B 2p": 12, "Ir 5d": 8, "the rest": 8}, "states_at_the_fermi_level_per_eV_per_atom_of_its_element": {"Y 4d": 0.14, "Fe 3d": 0.3, "Ir 5d": 0.068, "B 2p": 0.051}}, "ground_state": {"method": "r²SCAN", "program": "our DFT code", "energy_above_hull_meV_per_atom": 91, "magnetic_order": "antiferromagnetic"}, "notes_on_the_results": {"notes": ["Within 1.5 eV of the Fermi level the density of states, per eV and atom and averaged over about 0.1 eV, is highest (1.11) at −0.65 eV. Within 1.5 eV of the Fermi level it is lowest (0.10) at +0.10 eV."]}, "run_times": {"this_property": ["Our DFT code, r²SCAN single point with density of states (22 atoms, 256 k-points, 1,176-point k-mesh for the density of states, spin-polarised): 2.6 min on 16 vCPUs (AMD EPYC)."]}}